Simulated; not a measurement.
{"series": "Permittivity and gap: a (100) superlattice of rutile TiO₂ and another oxide, with 2 and 2 planes of cations in turn, stress-free", "what_changes": "that oxide", "about": "These values are gathered from the members' own records, and the series may have further members that aren't given here. A pair of members is compared in the methods that have both. The methods disagree on it if two put it in opposite orders, each by more than any stated margin, and it's otherwise too close to tell if one is within that margin. Signs are counted likewise. A percentage is null where the mean size is within the margin. Agreement between methods doesn't show that they're right.", "quantities": [{"quantity": "1000 over the static permittivity normal to the layers", "methods_and_checks": ["DFT in VASP at 0 K, in small ordered cells, from structures that the learned potential PET-MAD proposed. Each functional has its own relaxations. A ferroelectric cell's permittivity is that of one frozen domain. So a dopant or strain that makes it more polar can lower it here, and yet raise it at room temperature, by bringing the Curie point nearer. No such permittivity has a check against measurements. Of the checks against measurements that bear on such cells, r²SCAN+rVV10 passed 1 and missed 2, as the members' records say. None was of a superlattice. Undoped rutile TiO₂ is much too soft here. Its permittivity in r²SCAN+rVV10 is about 270 along a and 440 along c, against a measured 90 and 167 at room temperature, and 115 and 251 at 4 K (Samara and Peercy). So it probably turns polar too readily with strain or dopants. In PBEsol even the stress-free crystal distorts, by its vibration at (½, ½, ¼), which the real one doesn't."], "members": [{"member": "GeO₂", "note": "By formal charges, its ions' shifts give a polarisation in µC/cm² of 5.3 in r²SCAN+rVV10, 6.2 in PBEsol and 5.6 in the LDA.", "r²SCAN+rVV10": 39.4, "PBEsol": 35.5, "LDA": 39.5}, {"member": "HfO₂", "note": "By formal charges, its ions' shifts give a polarisation in µC/cm² of 19.2 in r²SCAN+rVV10, 21.8 in PBEsol and 18.6 in the LDA. Its own record lists a doubt.", "r²SCAN+rVV10": 27.4, "PBEsol": 26.4, "LDA": 26.6}, {"member": "SiO₂", "note": "By formal charges, its ions' shifts give a polarisation in µC/cm² of 5.7 in r²SCAN+rVV10, 6.5 in PBEsol and 5.5 in the LDA.", "r²SCAN+rVV10": 46.1, "PBEsol": 44.8, "LDA": 47.5}, {"member": "SnO₂", "note": "By formal charges, its ions' shifts give a polarisation in µC/cm² of 13.6 in r²SCAN+rVV10, 16.6 in PBEsol and 12.8 in the LDA. Its own record lists a doubt.", "r²SCAN+rVV10": 48.1, "PBEsol": 45.9, "LDA": 47.1}, {"member": "ZrO₂", "note": "By formal charges, its ions' shifts give a polarisation in µC/cm² of 21.5 in r²SCAN+rVV10, 23.4 in PBEsol and 20.4 in the LDA. Its own record lists a doubt.", "r²SCAN+rVV10": 22.8, "PBEsol": 22.2, "LDA": 23.2}], "agreement": {"margin": 0.5, "all methods": {"on_each_member's_sign": {"agree": 5, "disagree": 0}, "on_each_pair's_order": {"agree": 9, "disagree": 0, "too_close_to_tell": 1}}, "PBEsol against r²SCAN+rVV10": {"on_each_member's_sign": {"agree": 5, "disagree": 0}, "on_each_pair's_order": {"agree": 10, "disagree": 0}, "mean_difference": -1.8, "mean_absolute_difference_as_percent_of_the_mean_size": 4.9, "mean_absolute_difference_in_changes_between_members_as_percent_of_their_mean_size": 11.3}, "LDA against r²SCAN+rVV10": {"on_each_member's_sign": {"agree": 5, "disagree": 0}, "on_each_pair's_order": {"agree": 9, "disagree": 0, "too_close_to_tell": 1}, "mean_difference": 0.02, "mean_absolute_difference_as_percent_of_the_mean_size": 2.0, "mean_absolute_difference_in_changes_between_members_as_percent_of_their_mean_size": 8.7}}}, {"quantity": "1000 over the mean static permittivity", "methods_and_checks": ["DFT in VASP at 0 K, in small ordered cells, from structures that the learned potential PET-MAD proposed. Each functional has its own relaxations. A ferroelectric cell's permittivity is that of one frozen domain. So a dopant or strain that makes it more polar can lower it here, and yet raise it at room temperature, by bringing the Curie point nearer. No such permittivity has a check against measurements. Of the checks against measurements that bear on such cells, r²SCAN+rVV10 passed 1 and missed 2, as the members' records say. None was of a superlattice. Undoped rutile TiO₂ is much too soft here. Its permittivity in r²SCAN+rVV10 is about 270 along a and 440 along c, against a measured 90 and 167 at room temperature, and 115 and 251 at 4 K (Samara and Peercy). So it probably turns polar too readily with strain or dopants. In PBEsol even the stress-free crystal distorts, by its vibration at (½, ½, ¼), which the real one doesn't."], "members": [{"member": "GeO₂", "note": "By formal charges, its ions' shifts give a polarisation in µC/cm² of 5.3 in r²SCAN+rVV10, 6.2 in PBEsol and 5.6 in the LDA.", "r²SCAN+rVV10": 19.7, "PBEsol": 14.4, "LDA": 19.9}, {"member": "HfO₂", "note": "By formal charges, its ions' shifts give a polarisation in µC/cm² of 19.2 in r²SCAN+rVV10, 21.8 in PBEsol and 18.6 in the LDA. Its own record lists a doubt.", "r²SCAN+rVV10": 26.0, "PBEsol": 26.4, "LDA": 24.9}, {"member": "SiO₂", "note": "By formal charges, its ions' shifts give a polarisation in µC/cm² of 5.7 in r²SCAN+rVV10, 6.5 in PBEsol and 5.5 in the LDA.", "r²SCAN+rVV10": 26.2, "PBEsol": 21.8, "LDA": 25.5}, {"member": "SnO₂", "note": "By formal charges, its ions' shifts give a polarisation in µC/cm² of 13.6 in r²SCAN+rVV10, 16.6 in PBEsol and 12.8 in the LDA. Its own record lists a doubt.", "r²SCAN+rVV10": 28.8, "PBEsol": 33.3, "LDA": 26.7}, {"member": "ZrO₂", "note": "By formal charges, its ions' shifts give a polarisation in µC/cm² of 21.5 in r²SCAN+rVV10, 23.4 in PBEsol and 20.4 in the LDA. Its own record lists a doubt.", "r²SCAN+rVV10": 23.3, "PBEsol": 23.3, "LDA": 23.3}], "agreement": {"margin": 0.4, "all methods": {"on_each_member's_sign": {"agree": 5, "disagree": 0}, "on_each_pair's_order": {"agree": 8, "disagree": 2}}, "PBEsol against r²SCAN+rVV10": {"on_each_member's_sign": {"agree": 5, "disagree": 0}, "on_each_pair's_order": {"agree": 8, "disagree": 1, "too_close_to_tell": 1}, "mean_difference": -0.96, "mean_absolute_difference_as_percent_of_the_mean_size": 11.8, "mean_absolute_difference_in_changes_between_members_as_percent_of_their_mean_size": 115.6}, "LDA against r²SCAN+rVV10": {"on_each_member's_sign": {"agree": 5, "disagree": 0}, "on_each_pair's_order": {"agree": 9, "disagree": 0, "too_close_to_tell": 1}, "mean_difference": -0.74, "mean_absolute_difference_as_percent_of_the_mean_size": 3.3, "mean_absolute_difference_in_changes_between_members_as_percent_of_their_mean_size": 27.0}}}, {"quantity": "the permittivity between fields of ±1 MV/cm normal to the layers", "methods_and_checks": ["DFT in VASP at 0 K, in small ordered cells, from structures that the learned potential PET-MAD proposed. Each functional has its own relaxations. Of the checks against measurements that bear on such cells, r²SCAN+rVV10 passed none and missed 1, as the members' records say. None was of a superlattice."], "members": [{"member": "GeO₂", "r²SCAN+rVV10": 25.7, "PBEsol": 28.2, "LDA": 25.3}, {"member": "HfO₂", "note": "Its own record lists a doubt.", "r²SCAN+rVV10": 36.4, "PBEsol": 37.8, "LDA": 37.6}, {"member": "SiO₂", "r²SCAN+rVV10": 21.7, "PBEsol": 22.3, "LDA": 21.0}, {"member": "SnO₂", "note": "Its own record lists a doubt.", "r²SCAN+rVV10": 20.7, "PBEsol": 21.8, "LDA": 21.2}, {"member": "ZrO₂", "note": "Its own record lists a doubt.", "r²SCAN+rVV10": 43.8, "PBEsol": 44.8, "LDA": 43.4}], "agreement": {"margin": 1.3, "all methods": {"on_each_member's_sign": {"agree": 5, "disagree": 0}, "on_each_pair's_order": {"agree": 9, "disagree": 0, "too_close_to_tell": 1}}, "PBEsol against r²SCAN+rVV10": {"on_each_member's_sign": {"agree": 5, "disagree": 0}, "on_each_pair's_order": {"agree": 9, "disagree": 0, "too_close_to_tell": 1}, "mean_difference": 1.32, "mean_absolute_difference_as_percent_of_the_mean_size": 4.5, "mean_absolute_difference_in_changes_between_members_as_percent_of_their_mean_size": 6.9}, "LDA against r²SCAN+rVV10": {"on_each_member's_sign": {"agree": 5, "disagree": 0}, "on_each_pair's_order": {"agree": 9, "disagree": 0, "too_close_to_tell": 1}, "mean_difference": 0.04, "mean_absolute_difference_as_percent_of_the_mean_size": 2.2, "mean_absolute_difference_in_changes_between_members_as_percent_of_their_mean_size": 7.7}}}, {"quantity": "the gap, in eV", "methods_and_checks": ["DFT in VASP at 0 K, in small ordered cells, from structures that the learned potential PET-MAD proposed. Each functional has its own relaxations, but for the hybrids and any G₀W₀, which are on the r²SCAN+rVV10 structures. Of the checks against measurements that bear on such cells, HSE06 passed 1 and missed none, as the members' records say. None was of a superlattice."], "members": [{"member": "GeO₂", "r²SCAN+rVV10": 2.09, "PBEsol": 1.64, "LDA": 1.66, "HSE06": 3.34, "dielectric-dependent hybrid": 3.28}, {"member": "HfO₂", "note": "Its own record lists a doubt.", "r²SCAN+rVV10": 2.74, "PBEsol": 2.4, "LDA": 2.34, "HSE06": 3.94, "dielectric-dependent hybrid": 3.95}, {"member": "SiO₂", "r²SCAN+rVV10": 2.04, "PBEsol": 1.66, "LDA": 1.63, "HSE06": 3.27, "dielectric-dependent hybrid": 3.34}, {"member": "SnO₂", "note": "Its own record lists a doubt.", "r²SCAN+rVV10": 2.54, "PBEsol": 2.14, "LDA": 2.09, "HSE06": 3.76, "dielectric-dependent hybrid": 3.78}, {"member": "ZrO₂", "note": "Its own record lists a doubt.", "r²SCAN+rVV10": 2.78, "PBEsol": 2.42, "LDA": 2.36, "HSE06": 3.97, "dielectric-dependent hybrid": 3.92}], "agreement": {"margin": 0.02, "all methods": {"on_each_member's_sign": {"agree": 5, "disagree": 0}, "on_each_pair's_order": {"agree": 8, "disagree": 2}}, "PBEsol against r²SCAN+rVV10": {"on_each_member's_sign": {"agree": 5, "disagree": 0}, "on_each_pair's_order": {"agree": 8, "disagree": 0, "too_close_to_tell": 2}, "mean_difference": -0.386, "mean_absolute_difference_as_percent_of_the_mean_size": 15.8, "mean_absolute_difference_in_changes_between_members_as_percent_of_their_mean_size": 12.2}, "LDA against r²SCAN+rVV10": {"on_each_member's_sign": {"agree": 5, "disagree": 0}, "on_each_pair's_order": {"agree": 9, "disagree": 0, "too_close_to_tell": 1}, "mean_difference": -0.422, "mean_absolute_difference_as_percent_of_the_mean_size": 17.3, "mean_absolute_difference_in_changes_between_members_as_percent_of_their_mean_size": 5.6}, "HSE06 against r²SCAN+rVV10": {"on_each_member's_sign": {"agree": 5, "disagree": 0}, "on_each_pair's_order": {"agree": 10, "disagree": 0}, "mean_difference": 1.22, "mean_absolute_difference_as_percent_of_the_mean_size": 50.0, "mean_absolute_difference_in_changes_between_members_as_percent_of_their_mean_size": 7.0}, "dielectric-dependent hybrid against r²SCAN+rVV10": {"on_each_member's_sign": {"agree": 5, "disagree": 0}, "on_each_pair's_order": {"agree": 8, "disagree": 2}, "mean_difference": 1.22, "mean_absolute_difference_as_percent_of_the_mean_size": 49.9, "mean_absolute_difference_in_changes_between_members_as_percent_of_their_mean_size": 17.4}}}]}